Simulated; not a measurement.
{"formula": "ZnAlAsS", "space_group": "R3m", "property": "point defect", "of": {"defect": "Mg on Al's site"}, "method": {"name": "HSE06 supercell at one k-point, with the atoms held where r²SCAN left them after a search in PBEsol, and corrected for its size", "program": "VASP 6.6.1, with our DFT code for the band gap and the permittivities, and pydefect 0.10.1 for the correction", "known_error": "Only two deep acceptors' levels were checked, which were 0.06 and 0.13 eV deeper than measured."}, "notes": ["Charges from +1 to −1 were calculated, in a supercell of 48 atoms whose images lie 10.4 Å apart. There, at one mean-value k-point, away from Γ, VASP relaxed eight defect structures with PBEsol, and then, with r²SCAN, the best at each charge that the defect held. A relaxation stops, often at its first step in the second functional, once it is predicted to gain under 4 meV more in the first or 8 meV in the second, and that gain is counted. One that runs out of steps may have up to 50 meV left. The size correction (after Kumagai and Oba) uses a static permittivity of 9.5 to 9.9 by axis.", "Only the nearest neighbours are listed, so longer bonds may be left out.", "The remaining notes are on the crystal's structure and ground state.", "The gap in r²SCAN is typically 20 to 30% too narrow, by our tests."], "caution": "Some of these results are doubtful; see the notes after them.", "values": {"host_band_gap_eV": 2.27, "stable_charges": [0, -1], "transition_levels": [{"charges": "0/-1", "above_valence_band_eV": null, "below_conduction_band_eV": null}]}, "structure": {"cell": {"a": 3.932, "c": 19.068}, "sites": [["Zn", "3a", 0, 0, 0], ["Al", "3a", 0, 0, 0.4972], ["As", "3a", 0, 0, 0.8733], ["S", "3a", 0, 0, 0.3762]], "relaxed_in": "r²SCAN", "starting_structure": "a calculated one from the Alexandria database"}, "ground_state": {"method": "r²SCAN", "program": "our DFT code", "energy_above_hull_meV_per_atom": 3, "magnetic_order": "none"}, "notes_on_the_results": {"notes": ["VASP then ran HSE06 on two of the defect's structures and on the perfect cell, with the atoms held. Those are the states that were stable in r²SCAN or might become so, and the hybrid hasn't tested any other charge. The valence-band top is the perfect cell's highest level, moved by r²SCAN's step from its k-point to the true top, and the gap of 2.3 eV is HSE06's by our DFT code.", "A carrier is widely spread in the hybrid. In so small a cell its exchange with itself and the size correction then make its level too deep, so that isn't settled. In our tests such acceptors came out 0.15 to 0.35 eV deeper than measured.", "As the Fermi level rises through the gap, the defect's charge goes from 0 to −1. (0/−1) isn't settled, and came out 0.35 eV above the valence-band top and 1.92 eV below the conduction-band bottom. No positive state was found to be stable in the gap.", "Counting from the valence-band top, the study from r²SCAN's energies, in the same gap, has (0/−1) at 0.17 eV.", "At a charge of −1, it has 1 S at 2.39 Å and 3 As at 2.50 Å, where Al had 1 S at 2.31 Å and 3 As at 2.41 Å. At a charge of 0, with one unpaired electron and 34% of the atoms' spin on one As, it has 1 S at 2.38 Å and 3 As at 2.50 to 2.58 Å, where Al had 1 S at 2.31 Å and 3 As at 2.41 Å.", "At a charge of 0 a carrier has a wide orbital, which in so small a cell gains up to 0.13 eV too much by exchange with itself, so it may be bound that much less."]}, "run_times": {"this_property": ["Our DFT code, r²SCAN single point (4 atoms, 108 k-points): 5 s on 4 vCPUs (AMD EPYC).", "Our DFT code, HSE06 single point (4 atoms, 108 k-points): 8 s on 16 vCPUs (AMD EPYC).", "Our DFT code, r²SCAN single point with band energies (4 atoms, 256 k-points, bands at 4 k-points): 6 s on 4 vCPUs (AMD EPYC).", "Our DFT code, r²SCAN DFPT Γ-point phonons, permittivity and Born charges with their ground state (4 atoms, 196 k-points, further k-points of its own for the field's response): 27 s on 4 vCPUs (AMD EPYC).", "pydefect, finite-size charge corrections, 8 runs: 2 to 3 s each on 4 vCPUs, summing to 17 s.", "Its runs, timed or not, include those on the perfect crystal, and the semilocal search for the defect's structures."]}}